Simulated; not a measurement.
{"material": "amorphous Si₀.₉Y₀.₁O₁.₉₅ on monolayer WS₂", "family": "amorphous insulators on monolayer channels", "design": {"channel": "WS2", "host": "Si", "guest": "Y", "share": 0.1, "nitrogen": 0}, "what": "one cell of amorphous Si₀.₉Y₀.₁O₁.₉₅", "formula": "Y4O76Si35", "method": "Quenched from the melt with the learned potential PET-MAD, which also gave the vibrations, and relaxed with its cell in r²SCAN (our DFT code). The gap with vibrations is from one snapshot, so its difference from the gap at rest is noisy. A gap is at Γ. It passes over one filled level for every 20 anions, and up to as many empty ones that are spread over fewer than ten atoms. The optical permittivity is from r²SCAN in VASP.", "check_against_measurements": {"summary": "This method failed its check, against 20 barriers for holes by photoemission on MoS₂ and WS₂ of one or more layers. A change of insulator was 1.31 eV off (root mean square), where 0.5 was allowed and predicting no change gives 1.28. The values were 1.0 eV off, and the worst, one each of TiO₂ and ZnO, 2.5 eV. Three changes of channel on silica were 0.95 eV off, against 0.57. Six conduction edges by internal photoemission were from 0.4 eV too low to 1.4 eV too high. These figures are from before hydrogen was tethered to the anions in the melt. The channel's gap, which the barrier for electrons subtracts, is unchecked, as are the density, the permittivity and the bonds.", "properties": {}}, "caveats": ["By our own rule, a cell is partly crystallised if its cations' strongest Bragg peak is over half a perfect crystal's. Glassy ones have 0.15 to 0.4 of it, and some lie between.", "The hybrid's gaps of these glasses can miss those of real films by about 2 eV either way. Silica's is 9.9 eV against a measured 8.9 (Afanas'ev and Stesmans, 2000)."], "quench_ps": 13.8, "partly_crystallised": false, "density_g_cm3": 2.456, "optical_permittivity_zz": 2.234, "gap_ev": {"r2scan": 6.113, "hse06": 6.718, "dielectric_dependent_pbe0": 9.498, "dielectric_dependent_pbe0_with_vibrations": 8.472}, "cations": {"Si": {"anions_around": 4.0, "median_bond_angstrom": 1.62}, "Y": {"anions_around": 5.5, "median_bond_angstrom": 2.315}}, "largest_force_left_ev_angstrom": 0.04, "structure_from_learned_potential": {"lattice_angstrom": [[11.929, 0.0, 0.0], [0.0, 11.929, 0.0], [0.0, 0.0, 11.929]], "sites_fractional": [["O", 0.0948, 0.2976, 0.8936], ["Si", 0.5503, 0.5403, 0.2703], ["Y", 0.4583, 0.2232, 0.8902], ["O", 0.1009, 0.0526, 0.0229], ["O", 0.8457, 0.6979, 0.5815], ["O", 0.7576, 0.0358, 0.4421], ["O", 0.4061, 0.1581, 0.7365], ["Si", 0.9929, 0.2329, 0.835], ["O", 0.3571, 0.7132, 0.401], ["O", 0.15, 0.023, 0.2303], ["O", 0.4749, 0.9769, 0.1723], ["O", 0.9297, 0.0817, 0.5597], ["O", 0.3765, 0.3312, 0.202], ["O", 0.8325, 0.5456, 0.9873], ["O", 0.3, 0.9606, 0.6873], ["Si", 0.47, 0.683, 0.4686], ["O", 0.5476, 0.7895, 0.5131], ["O", 0.1308, 0.8994, 0.8557], ["O", 0.1839, 0.4441, 0.759], ["O", 0.8653, 0.9543, 0.0686], ["Si", 0.6629, 0.1012, 0.3688], ["Si", 0.1231, 0.7404, 0.1534], ["Si", 0.443, 0.0077, 0.3004], ["O", 0.902, 0.4761, 0.4958], ["Si", 0.7792, 0.6346, 0.6815], ["O", 0.2623, 0.2862, 0.4707], ["Si", 0.3829, 0.2021, 0.178], ["Si", 0.8841, 0.7331, 0.4573], ["Si", 0.1114, 0.4999, 0.0939], ["O", 0.8401, 0.5369, 0.2064], ["O", 0.4335, 0.5384, 0.1993], ["O", 0.9056, 0.7538, 0.9747], ["O", 0.7183, 0.1256, 0.2491], ["O", 0.997, 0.2517, 0.7007], ["O", 0.7978, 0.1449, 0.0136], ["Si", 0.016, 0.3207, 0.3636], ["O", 0.2837, 0.9409, 0.0788], ["O", 0.2382, 0.6568, 0.7074], ["O", 0.1892, 0.7672, 0.2704], ["Si", 0.7648, 0.0107, 0.9934], ["O", 0.7337, 0.9643, 0.8745], ["Si", 0.1977, 0.3898, 0.8822], ["O", 0.9967, 0.4234, 0.103], ["O", 0.2023, 0.159, 0.6443], ["Si", 0.9008, 0.824, 0.0887], ["O", 0.2275, 0.0963, 0.8489], ["O", 0.8441, 0.6522, 0.7967], ["O", 0.5847, 0.4095, 0.2951], ["Si", 0.7955, 0.4205, 0.5565], ["Si", 0.5894, 0.3508, 0.4193], ["Si", 0.8664, 0.4679, 0.0918], ["Si", 0.18, 0.1954, 0.5208], ["O", 0.5367, 0.5951, 0.3928], ["O", 0.2128, 0.4686, 0.1771], ["O", 0.162, 0.087, 0.441], ["Si", 0.5385, 0.7378, 0.6432], ["O", 0.5563, 0.0167, 0.3724], ["Si", 0.3293, 0.8134, 0.0621], ["Si", 0.809, 0.6691, 0.9267], ["O", 0.0224, 0.8304, 0.1479], ["O", 0.3072, 0.4713, 0.5871], ["O", 0.8006, 0.3444, 0.0752], ["O", 0.4886, 0.0337, 0.943], ["O", 0.386, 0.7722, 0.1803], ["O", 0.351, 0.9187, 0.3417], ["Si", 0.7665, 0.2696, 0.9569], ["Si", 0.8871, 0.0043, 0.4531], ["O", 0.8271, 0.2876, 0.5739], ["O", 0.0834, 0.2263, 0.2858], ["O", 0.9062, 0.8699, 0.4572], ["O", 0.4843, 0.8117, 0.7398], ["O", 0.6574, 0.6926, 0.6898], ["Y", 0.5798, 0.8564, 0.8899], ["O", 0.6425, 0.2767, 0.9134], ["Si", 0.0928, 0.0934, 0.326], ["O", 0.6859, 0.7187, 0.9413], ["Si", 0.341, 0.3981, 0.4817], ["O", 0.89, 0.3034, 0.3277], ["O", 0.9981, 0.6619, 0.4272], ["Y", 0.2811, 0.8136, 0.786], ["O", 0.4569, 0.6355, 0.5969], ["O", 0.065, 0.6191, 0.1401], ["O", 0.1016, 0.536, 0.5769], ["O", 0.2758, 0.1588, 0.1074], ["O", 0.3891, 0.1335, 0.295], ["Si", 0.1143, 0.0272, 0.8868], ["O", 0.4948, 0.1791, 0.0993], ["O", 0.4703, 0.3598, 0.4828], ["Si", 0.3324, 0.4537, 0.2345], ["O", 0.6239, 0.2204, 0.4197], ["Si", 0.0218, 0.5345, 0.4707], ["O", 0.8721, 0.2857, 0.8725], ["O", 0.654, 0.994, 0.0728], ["O", 0.1599, 0.4908, 0.9694], ["O", 0.3186, 0.3388, 0.9088], ["O", 0.8105, 0.7611, 0.169], ["Si", 0.2924, 0.0875, 0.7266], ["Si", 0.204, 0.0434, 0.1069], ["Si", 0.211, 0.5352, 0.6619], ["Si", 0.9388, 0.2146, 0.5882], ["O", 0.7716, 0.4992, 0.6636], ["Si", 0.3202, 0.7924, 0.2985], ["O", 0.7904, 0.6901, 0.368], ["O", 0.6435, 0.6173, 0.2097], ["O", 0.3169, 0.4669, 0.3677], ["O", 0.0018, 0.0976, 0.847], ["O", 0.96, 0.0544, 0.3424], ["O", 0.0687, 0.4446, 0.3745], ["Y", 0.8669, 0.1849, 0.192], ["Si", 0.5292, 0.0462, 0.0697], ["O", 0.4006, 0.8036, 0.9501], ["O", 0.2127, 0.7422, 0.051], ["Si", 0.7721, 0.6516, 0.2384], ["O", 0.683, 0.4215, 0.485], ["O", 0.0438, 0.2588, 0.4972]]}, "structure_after_r2scan": {"lattice_angstrom": [[11.893, 0.089, -0.347], [0.089, 11.717, -0.239], [-0.347, -0.239, 12.412]], "sites_fractional": [["O", 0.1023, 0.2943, 0.8929], ["Si", 0.5576, 0.5354, 0.2917], ["Y", 0.4697, 0.213, 0.8858], ["O", 0.1085, 0.0406, 0.9986], ["O", 0.8397, 0.7052, 0.5809], ["O", 0.7656, 0.036, 0.4366], ["O", 0.41, 0.1414, 0.7388], ["Si", 0.0005, 0.2338, 0.8239], ["O", 0.3683, 0.7181, 0.3818], ["O", 0.1335, 0.0209, 0.2075], ["O", 0.5138, 0.9793, 0.1756], ["O", 0.9449, 0.0793, 0.5538], ["O", 0.3696, 0.3372, 0.2191], ["O", 0.8445, 0.5482, 0.9723], ["O", 0.2997, 0.9459, 0.6768], ["Si", 0.4728, 0.6924, 0.4654], ["O", 0.5398, 0.7981, 0.5319], ["O", 0.1259, 0.8912, 0.8311], ["O", 0.1887, 0.4419, 0.7729], ["O", 0.84, 0.9618, 0.0966], ["Si", 0.6577, 0.1075, 0.3884], ["Si", 0.1119, 0.7556, 0.1504], ["Si", 0.4551, 0.0096, 0.29], ["O", 0.8887, 0.4788, 0.482], ["Si", 0.7876, 0.6415, 0.6815], ["O", 0.2676, 0.2756, 0.4598], ["Si", 0.3662, 0.2103, 0.1751], ["Si", 0.8881, 0.7297, 0.4645], ["Si", 0.1214, 0.5027, 0.092], ["O", 0.8518, 0.5416, 0.1877], ["O", 0.434, 0.5409, 0.2288], ["O", 0.8868, 0.767, 0.9897], ["O", 0.6844, 0.1509, 0.273], ["O", 0.0137, 0.2542, 0.6964], ["O", 0.8335, 0.1438, 0.994], ["Si", 0.0142, 0.3122, 0.3622], ["O", 0.3045, 0.968, 0.0854], ["O", 0.2274, 0.6464, 0.6995], ["O", 0.1908, 0.7702, 0.2619], ["Si", 0.7622, 0.0244, 0.0013], ["O", 0.7139, 0.9475, 0.9051], ["Si", 0.2078, 0.3827, 0.8878], ["O", 0.0072, 0.4263, 0.0896], ["O", 0.2131, 0.1489, 0.6246], ["Si", 0.8771, 0.8275, 0.1066], ["O", 0.2247, 0.0897, 0.8278], ["O", 0.8422, 0.6786, 0.7988], ["O", 0.5856, 0.4039, 0.3264], ["Si", 0.8054, 0.4235, 0.5628], ["Si", 0.5879, 0.3519, 0.4477], ["Si", 0.8773, 0.4727, 0.0752], ["Si", 0.1889, 0.1828, 0.5049], ["O", 0.5594, 0.6131, 0.4012], ["O", 0.2107, 0.4864, 0.1933], ["O", 0.1704, 0.0742, 0.4215], ["Si", 0.533, 0.7257, 0.6447], ["O", 0.5532, 0.0197, 0.3838], ["Si", 0.3153, 0.8303, 0.0561], ["Si", 0.8059, 0.6736, 0.9232], ["O", 0.9984, 0.8282, 0.1713], ["O", 0.2946, 0.4512, 0.5971], ["O", 0.8068, 0.3492, 0.0571], ["O", 0.4954, 0.0202, 0.9564], ["O", 0.3764, 0.7705, 0.1625], ["O", 0.3613, 0.921, 0.3186], ["Si", 0.7842, 0.2658, 0.9411], ["Si", 0.8961, 0.0022, 0.4484], ["O", 0.8432, 0.2891, 0.568], ["O", 0.0841, 0.221, 0.2881], ["O", 0.912, 0.8663, 0.459], ["O", 0.4796, 0.7869, 0.7471], ["O", 0.6545, 0.6712, 0.6792], ["Y", 0.561, 0.8392, 0.9003], ["O", 0.6556, 0.2615, 0.9028], ["Si", 0.0891, 0.0839, 0.3131], ["O", 0.6758, 0.7018, 0.9358], ["Si", 0.3359, 0.3943, 0.4884], ["O", 0.8871, 0.2958, 0.322], ["O", 0.0065, 0.6584, 0.4516], ["Y", 0.2745, 0.8046, 0.7742], ["O", 0.4477, 0.632, 0.5788], ["O", 0.0709, 0.629, 0.1156], ["O", 0.0841, 0.5046, 0.5912], ["O", 0.2464, 0.1797, 0.1145], ["O", 0.391, 0.1315, 0.2774], ["Si", 0.1152, 0.0214, 0.8669], ["O", 0.4674, 0.1862, 0.0918], ["O", 0.4676, 0.3647, 0.499], ["Si", 0.3287, 0.4622, 0.2561], ["O", 0.6254, 0.2202, 0.4591], ["Si", 0.0164, 0.5244, 0.4789], ["O", 0.8794, 0.2899, 0.8569], ["O", 0.6666, 0.0869, 0.0762], ["O", 0.1838, 0.4817, 0.9822], ["O", 0.3299, 0.3266, 0.9081], ["O", 0.7855, 0.7607, 0.1722], ["Si", 0.2932, 0.0763, 0.7153], ["Si", 0.1965, 0.0518, 0.0986], ["Si", 0.2011, 0.5174, 0.6688], ["Si", 0.9561, 0.2143, 0.5838], ["O", 0.8117, 0.5038, 0.6713], ["Si", 0.3248, 0.7927, 0.2813], ["O", 0.8057, 0.6827, 0.3634], ["O", 0.6493, 0.5921, 0.2206], ["O", 0.313, 0.4727, 0.3845], ["O", 0.0024, 0.0959, 0.8291], ["O", 0.9618, 0.0439, 0.3411], ["O", 0.064, 0.4388, 0.382], ["Y", 0.8159, 0.194, 0.1885], ["Si", 0.5327, 0.0615, 0.0768], ["O", 0.3766, 0.8037, 0.9467], ["O", 0.1841, 0.7918, 0.051], ["Si", 0.7745, 0.6448, 0.2381], ["O", 0.677, 0.4282, 0.5195], ["O", 0.0513, 0.2511, 0.4914]]}, "run_times": ["r²SCAN and HSE06 on the channel in our DFT code, 2 runs (3 to 12 atoms): 22 to 28 s each on 16 vCPUs (AMD EPYC, Intel Xeon).", "melt, quench and vibrations of the glass with PET-MAD, 6 runs (115 atoms): 2,351 to 2,452 s each on 4 vCPUs (AMD EPYC).", "r²SCAN relaxation of the glass in our DFT code, 6 runs (115 atoms): 103 to 440 s each on 16 vCPUs (AMD EPYC).", "levels of the glass in our DFT code, once with HSE06 and twice with dielectric-dependent PBE0, 6 runs (115 atoms): 226 to 365 s each on 16 vCPUs (AMD EPYC).", "melt and quench of the film with PET-MAD, 16 runs (136 atoms): 874 to 1,687 s each on 4 vCPUs (AMD EPYC, Intel Xeon).", "relaxation of the sheet on the film with PET-MAD and D3, 16 runs (172 atoms): 528 to 1,140 s each on 4 vCPUs (AMD EPYC).", "r²SCAN+rVV10 relaxation of the stack in our DFT code, 16 runs (172 atoms): 67 to 149 s each on 16 vCPUs (AMD EPYC, Intel Xeon)."]}